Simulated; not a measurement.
{"material": "amorphous Nb₀.₇Zr₀.₃O₂.₃₅ on GaN", "family": "amorphous insulators on GaN and silicon carbide", "design": {"channel": "GaN", "host": "Nb", "guest": "Zr", "share": 0.3, "nitrogen": 0}, "what": "one periodic stack of amorphous Nb₀.₇Zr₀.₃O₂.₃₅ and GaN(0001), with two interfaces", "formula": "Ga120Nb22Zr9H18N120O82", "method": "Quenched from the melt with the learned potential PET-MAD, and partly relaxed in r²SCAN with the channel's inner planes held. The barriers use this stack's line-up, HSE06 edges for the channel, and dielectric-dependent PBE0 edges for the vibrating glass. The channel is two mirrored halves, whose backs are capped with hydrogen and face each other across a gap.", "check_against_measurements": {"summary": "Barriers for holes were compared with 18 photoemission values from three groups, mostly of simple oxides on GaN. A change of insulator within one group's values was 0.63 eV off, against 1.03 eV for predicting no change, but among the metal oxides alone it was hardly better than predicting no change. Barriers for electrons failed the same check (1.6 eV off, no better than no change), and oxynitrides, the interface's own dipole and the other properties are unchecked.", "properties": {"barrier for holes": {"bar": "missed, with an error in a change of 0.63 eV, where 0.5 was allowed and predicting no change gives 1.03", "least_change_taken_as_resolved": "0.65 eV"}}, "failed": {"barrier for electrons": "an error in a change of 1.63 eV, against a bar of 0.50 and 1.60 for predicting no change"}}, "known_limit": "Against 12 measured cases on GaN and SiC, ten of this method's conduction edges were within about 0.8 eV, as often high as low. MgO's was about 3 eV too low, and that of an oxide of Al and Ti 1.5 eV too high. So a change in the barrier for electrons between insulators was no better than predicting none.", "caveats": ["By our own rule, a cell is partly crystallised if its cations' strongest Bragg peak is over half a perfect crystal's. Glassy ones have 0.15 to 0.4 of it, and some lie between.", "The hybrid's gaps of these glasses can miss those of real films by about 2 eV either way. Silica's is 9.9 eV against a measured 8.9 (Afanas'ev and Stesmans, 2000), and MgO's barriers on GaN are 2.3 eV for holes and 0.1 for electrons, against a measured 1.2 and 2.8 (Supardan and colleagues, 2019)."], "quench_ps": 13.8, "partly_crystallised": false, "strongest_bragg_peak_of_the_cations": 0.354, "barriers_ev": {"electrons": 1.378, "holes": 0.785}, "r2scan_gap_at_one_k_point_ev": 1.522, "largest_force_left_ev_angstrom": 0.105, "structure_from_learned_potential": {"lattice_angstrom": [[9.567, 5.524, 0.0], [-9.567, 5.524, 0.0], [0.0, 0.0, 50.327]], "sites_fractional": [["Ga", 0.9992, 0.5014, 0.5576], ["Ga", 0.1663, 0.8338, 0.558], ["Ga", 0.003, 0.0014, 0.557], ["Ga", 0.1633, 0.3333, 0.557], ["Ga", 0.3356, 0.6696, 0.5571], ["Ga", 0.3359, 0.1716, 0.5592], ["Ga", 0.5011, 0.5017, 0.5562], ["Ga", 0.6676, 0.8355, 0.5561], ["Ga", 0.5047, 0.0017, 0.5586], ["Ga", 0.6702, 0.337, 0.5578], ["Ga", 0.8353, 0.6698, 0.5556], ["Ga", 0.8331, 0.1703, 0.5574], ["N", 0.1675, 0.6677, 0.5449], ["N", 0.3359, 0.0028, 0.5469], ["N", 0.1697, 0.169, 0.5451], ["N", 0.3327, 0.5007, 0.5452], ["N", 0.501, 0.8359, 0.5442], ["N", 0.5019, 0.3346, 0.5452], ["N", 0.6678, 0.6688, 0.5436], ["N", 0.8363, 0.0032, 0.5453], ["N", 0.6647, 0.1685, 0.5447], ["N", 0.8345, 0.5024, 0.5442], ["N", 0.0024, 0.8352, 0.5439], ["N", 0.9986, 0.336, 0.5442], ["Ga", 0.1664, 0.6667, 0.5061], ["Ga", 0.334, 0.0006, 0.5069], ["Ga", 0.1675, 0.167, 0.5062], ["Ga", 0.3331, 0.5001, 0.506], ["Ga", 0.5, 0.834, 0.5057], ["Ga", 0.5004, 0.333, 0.5062], ["Ga", 0.6669, 0.667, 0.5053], ["Ga", 0.8341, 0.0007, 0.5061], ["Ga", 0.6661, 0.1668, 0.5061], ["Ga", 0.8335, 0.4999, 0.5057], ["Ga", 0.0006, 0.8336, 0.5056], ["Ga", 0.9996, 0.3339, 0.5058], ["N", 0.0, 0.5, 0.4932], ["N", 0.1667, 0.8333, 0.4932], ["N", 0.0, 0.0, 0.4932], ["N", 0.1667, 0.3333, 0.4932], ["N", 0.3333, 0.6667, 0.4932], ["N", 0.3333, 0.1667, 0.4932], ["N", 0.5, 0.5, 0.4932], ["N", 0.6667, 0.8333, 0.4932], ["N", 0.5, 0.0, 0.4932], ["N", 0.6667, 0.3333, 0.4932], ["N", 0.8333, 0.6667, 0.4932], ["N", 0.8333, 0.1667, 0.4932], ["Ga", 0.0, 0.5, 0.4543], ["Ga", 0.1667, 0.8333, 0.4543], ["Ga", 0.0, 0.0, 0.4543], ["Ga", 0.1667, 0.3333, 0.4543], ["Ga", 0.3333, 0.6667, 0.4543], ["Ga", 0.3333, 0.1667, 0.4543], ["Ga", 0.5, 0.5, 0.4543], ["Ga", 0.6667, 0.8333, 0.4543], ["Ga", 0.5, 0.0, 0.4543], ["Ga", 0.6667, 0.3333, 0.4543], ["Ga", 0.8333, 0.6667, 0.4543], ["Ga", 0.8333, 0.1667, 0.4543], ["N", 0.1667, 0.6667, 0.4416], ["N", 0.3333, 1.0, 0.4416], ["N", 0.1667, 0.1667, 0.4416], ["N", 0.3333, 0.5, 0.4416], ["N", 0.5, 0.8333, 0.4416], ["N", 0.5, 0.3333, 0.4416], ["N", 0.6667, 0.6667, 0.4416], ["N", 0.8333, 1.0, 0.4416], ["N", 0.6667, 0.1667, 0.4416], ["N", 0.8333, 0.5, 0.4416], ["N", 0.0, 0.8333, 0.4416], ["N", 1.0, 0.3333, 0.4416], ["Ga", 0.1667, 0.6667, 0.4027], ["Ga", 0.3333, 1.0, 0.4027], ["Ga", 0.1667, 0.1667, 0.4027], ["Ga", 0.3333, 0.5, 0.4027], ["Ga", 0.5, 0.8333, 0.4027], ["Ga", 0.5, 0.3333, 0.4027], ["Ga", 0.6667, 0.6667, 0.4027], ["Ga", 0.8333, 1.0, 0.4027], ["Ga", 0.6667, 0.1667, 0.4027], ["Ga", 0.8333, 0.5, 0.4027], ["Ga", 0.0, 0.8333, 0.4027], ["Ga", 1.0, 0.3333, 0.4027], ["N", 0.0, 0.5, 0.39], ["N", 0.1667, 0.8333, 0.39], ["N", 0.0, 0.0, 0.39], ["N", 0.1667, 0.3333, 0.39], ["N", 0.3333, 0.6667, 0.39], ["N", 0.3333, 0.1667, 0.39], ["N", 0.5, 0.5, 0.39], ["N", 0.6667, 0.8333, 0.39], ["N", 0.5, 0.0, 0.39], ["N", 0.6667, 0.3333, 0.39], ["N", 0.8333, 0.6667, 0.39], ["N", 0.8333, 0.1667, 0.39], ["Ga", 0.0, 0.5, 0.3511], ["Ga", 0.1667, 0.8333, 0.3511], ["Ga", 0.0, 0.0, 0.3511], ["Ga", 0.1667, 0.3333, 0.3511], ["Ga", 0.3333, 0.6667, 0.3511], ["Ga", 0.3333, 0.1667, 0.3511], ["Ga", 0.5, 0.5, 0.3511], ["Ga", 0.6667, 0.8333, 0.3511], ["Ga", 0.5, 0.0, 0.3511], ["Ga", 0.6667, 0.3333, 0.3511], ["Ga", 0.8333, 0.6667, 0.3511], ["Ga", 0.8333, 0.1667, 0.3511], ["N", 0.1667, 0.6667, 0.3384], ["N", 0.3333, 1.0, 0.3384], ["N", 0.1667, 0.1667, 0.3384], ["N", 0.3333, 0.5, 0.3384], ["N", 0.5, 0.8333, 0.3384], ["N", 0.5, 0.3333, 0.3384], ["N", 0.6667, 0.6667, 0.3384], ["N", 0.8333, 1.0, 0.3384], ["N", 0.6667, 0.1667, 0.3384], ["N", 0.8333, 0.5, 0.3384], ["N", 0.0, 0.8333, 0.3384], ["N", 1.0, 0.3333, 0.3384], ["H", 0.3333, 1.0, 0.3181], ["H", 0.1667, 0.1667, 0.3181], ["H", 0.3333, 0.5, 0.3181], ["H", 0.5, 0.8333, 0.3181], ["H", 0.6667, 0.6667, 0.3181], ["H", 0.6667, 0.1667, 0.3181], ["H", 0.8333, 0.5, 0.3181], ["H", 0.0, 0.8333, 0.3181], ["H", 1.0, 0.3333, 0.3181], ["Ga", 0.9959, 0.5019, 0.0013], ["Ga", 0.1669, 0.8366, 0.0017], ["Ga", 0.0016, 0.0027, 0.0001], ["Ga", 0.1643, 0.3372, 0.0011], ["Ga", 0.3329, 0.668, 0.9987], ["Ga", 0.3343, 0.174, 0.999], ["Ga", 0.4968, 0.5028, 0.002], ["Ga", 0.6602, 0.8307, 0.0004], ["Ga", 0.4981, 0.9989, 0.9969], ["Ga", 0.6665, 0.3395, 0.0006], ["Ga", 0.8315, 0.6718, 0.0034], ["Ga", 0.8295, 0.1651, 0.9999], ["N", 0.1663, 0.6676, 0.0127], ["N", 0.3354, 0.0062, 0.0112], ["N", 0.1674, 0.1706, 0.0126], ["N", 0.3295, 0.502, 0.0131], ["N", 0.4963, 0.8355, 0.0128], ["N", 0.4992, 0.3364, 0.0134], ["N", 0.6631, 0.6681, 0.0139], ["N", 0.8311, 0.9984, 0.0121], ["N", 0.6636, 0.168, 0.0108], ["N", 0.8305, 0.5026, 0.0141], ["N", 0.0029, 0.8401, 0.014], ["N", 0.9938, 0.3334, 0.0128], ["Ga", 0.1674, 0.6666, 0.0516], ["Ga", 0.3348, 0.0016, 0.0509], ["Ga", 0.1673, 0.1671, 0.0515], ["Ga", 0.3327, 0.5008, 0.0518], ["Ga", 0.4991, 0.8337, 0.0513], ["Ga", 0.4998, 0.3334, 0.0518], ["Ga", 0.6659, 0.6671, 0.0524], ["Ga", 0.8331, 0.9994, 0.0513], ["Ga", 0.6657, 0.1662, 0.0508], ["Ga", 0.8328, 0.4998, 0.0524], ["Ga", 0.0011, 0.835, 0.0524], ["Ga", 0.9989, 0.3331, 0.0517], ["N", 0.0, 0.5, 0.0643], ["N", 0.1667, 0.8333, 0.0643], ["N", 0.0, 0.0, 0.0643], ["N", 0.1667, 0.3333, 0.0643], ["N", 0.3333, 0.6667, 0.0643], ["N", 0.3333, 0.1667, 0.0643], ["N", 0.5, 0.5, 0.0643], ["N", 0.6667, 0.8333, 0.0643], ["N", 0.5, 0.0, 0.0643], ["N", 0.6667, 0.3333, 0.0643], ["N", 0.8333, 0.6667, 0.0643], ["N", 0.8333, 0.1667, 0.0643], ["Ga", 0.0, 0.5, 0.1032], ["Ga", 0.1667, 0.8333, 0.1032], ["Ga", 0.0, 0.0, 0.1032], ["Ga", 0.1667, 0.3333, 0.1032], ["Ga", 0.3333, 0.6667, 0.1032], ["Ga", 0.3333, 0.1667, 0.1032], ["Ga", 0.5, 0.5, 0.1032], ["Ga", 0.6667, 0.8333, 0.1032], ["Ga", 0.5, 0.0, 0.1032], ["Ga", 0.6667, 0.3333, 0.1032], ["Ga", 0.8333, 0.6667, 0.1032], ["Ga", 0.8333, 0.1667, 0.1032], ["N", 0.1667, 0.6667, 0.1159], ["N", 0.3333, 1.0, 0.1159], ["N", 0.1667, 0.1667, 0.1159], ["N", 0.3333, 0.5, 0.1159], ["N", 0.5, 0.8333, 0.1159], ["N", 0.5, 0.3333, 0.1159], ["N", 0.6667, 0.6667, 0.1159], ["N", 0.8333, 1.0, 0.1159], ["N", 0.6667, 0.1667, 0.1159], ["N", 0.8333, 0.5, 0.1159], ["N", 0.0, 0.8333, 0.1159], ["N", 1.0, 0.3333, 0.1159], ["Ga", 0.1667, 0.6667, 0.1548], ["Ga", 0.3333, 1.0, 0.1548], ["Ga", 0.1667, 0.1667, 0.1548], ["Ga", 0.3333, 0.5, 0.1548], ["Ga", 0.5, 0.8333, 0.1548], ["Ga", 0.5, 0.3333, 0.1548], ["Ga", 0.6667, 0.6667, 0.1548], ["Ga", 0.8333, 1.0, 0.1548], ["Ga", 0.6667, 0.1667, 0.1548], ["Ga", 0.8333, 0.5, 0.1548], ["Ga", 0.0, 0.8333, 0.1548], ["Ga", 1.0, 0.3333, 0.1548], ["N", 0.0, 0.5, 0.1675], ["N", 0.1667, 0.8333, 0.1675], ["N", 0.0, 0.0, 0.1675], ["N", 0.1667, 0.3333, 0.1675], ["N", 0.3333, 0.6667, 0.1675], ["N", 0.3333, 0.1667, 0.1675], ["N", 0.5, 0.5, 0.1675], ["N", 0.6667, 0.8333, 0.1675], ["N", 0.5, 0.0, 0.1675], ["N", 0.6667, 0.3333, 0.1675], ["N", 0.8333, 0.6667, 0.1675], ["N", 0.8333, 0.1667, 0.1675], ["Ga", 0.0, 0.5, 0.2064], ["Ga", 0.1667, 0.8333, 0.2064], ["Ga", 0.0, 0.0, 0.2064], ["Ga", 0.1667, 0.3333, 0.2064], ["Ga", 0.3333, 0.6667, 0.2064], ["Ga", 0.3333, 0.1667, 0.2064], ["Ga", 0.5, 0.5, 0.2064], ["Ga", 0.6667, 0.8333, 0.2064], ["Ga", 0.5, 0.0, 0.2064], ["Ga", 0.6667, 0.3333, 0.2064], ["Ga", 0.8333, 0.6667, 0.2064], ["Ga", 0.8333, 0.1667, 0.2064], ["N", 0.1667, 0.6667, 0.2191], ["N", 0.3333, 1.0, 0.2191], ["N", 0.1667, 0.1667, 0.2191], ["N", 0.3333, 0.5, 0.2191], ["N", 0.5, 0.8333, 0.2191], ["N", 0.5, 0.3333, 0.2191], ["N", 0.6667, 0.6667, 0.2191], ["N", 0.8333, 1.0, 0.2191], ["N", 0.6667, 0.1667, 0.2191], ["N", 0.8333, 0.5, 0.2191], ["N", 0.0, 0.8333, 0.2191], ["N", 1.0, 0.3333, 0.2191], ["H", 0.3333, 1.0, 0.2394], ["H", 0.1667, 0.1667, 0.2394], ["H", 0.3333, 0.5, 0.2394], ["H", 0.5, 0.8333, 0.2394], ["H", 0.6667, 0.6667, 0.2394], ["H", 0.6667, 0.1667, 0.2394], ["H", 0.8333, 0.5, 0.2394], ["H", 0.0, 0.8333, 0.2394], ["H", 1.0, 0.3333, 0.2394], ["O", 0.4735, 0.805, 0.9212], ["Nb", 0.0027, 0.1747, 0.9456], ["O", 0.1181, 0.68, 0.9203], ["O", 0.5672, 0.5211, 0.9196], ["Zr", 0.6646, 0.9607, 0.9348], ["O", 0.3614, 0.2227, 0.9626], ["O", 0.4891, 0.5089, 0.965], ["Nb", 0.4983, 0.1037, 0.8941], ["O", 0.5248, 0.5193, 0.5928], ["O", 0.8548, 0.8314, 0.6348], ["O", 0.8279, 0.1372, 0.962], ["O", 0.1564, 0.496, 0.6383], ["Nb", 0.5153, 0.3575, 0.9436], ["O", 0.9664, 0.5189, 0.9654], ["O", 0.7948, 0.0954, 0.8035], ["O", 0.3505, 0.8035, 0.6387], ["O", 0.3139, 0.3489, 0.7585], ["Nb", 0.1755, 0.3692, 0.7882], ["O", 0.8793, 0.6597, 0.9167], ["O", 0.1312, 0.3195, 0.5925], ["O", 0.122, 0.3407, 0.7038], ["O", 0.4071, 0.2693, 0.8502], ["Nb", 0.5766, 0.4735, 0.682], ["Zr", 0.7239, 0.6632, 0.8886], ["O", 0.4439, 0.1764, 0.7931], ["O", 0.4593, 0.3485, 0.6552], ["O", 0.0446, 0.3873, 0.8124], ["Nb", 0.6413, 0.2264, 0.7215], ["O", 0.8157, 0.1766, 0.5928], ["O", 0.4454, 0.464, 0.7059], ["O", 0.6611, 0.8885, 0.7541], ["Nb", 0.9804, 0.6729, 0.9487], ["O", 0.6977, 0.6685, 0.6809], ["O", 0.6426, 0.0859, 0.9078], ["O", 0.4638, 0.217, 0.7315], ["Zr", 0.7189, 0.1685, 0.6246], ["O", 0.9247, 0.173, 0.8576], ["O", 0.5272, 0.0185, 0.7254], ["O", 0.5068, 0.2599, 0.912], ["O", 0.7533, 0.2991, 0.8311], ["Nb", 0.8794, 0.2396, 0.8262], ["O", 0.7893, 0.2075, 0.7008], ["O", 0.0781, 0.2689, 0.9106], ["O", 0.9154, 0.2044, 0.6415], ["O", 0.5134, 0.1065, 0.8579], ["O", 0.7001, 0.5416, 0.6359], ["Nb", 0.354, 0.1925, 0.7613], ["Nb", 0.504, 0.6482, 0.937], ["O", 0.6549, 0.9718, 0.6411], ["Nb", 0.0959, 0.3082, 0.6286], ["O", 0.6293, 0.8097, 0.9642], ["Nb", 0.9571, 0.5602, 0.8919], ["Zr", 0.8631, 0.0058, 0.7736], ["O", 0.5635, 0.709, 0.6382], ["O", 0.1589, 0.8222, 0.9643], ["O", 0.0262, 0.042, 0.963], ["O", 0.3362, 0.4553, 0.8114], ["Zr", 0.7387, 0.8563, 0.6658], ["O", 0.9961, 0.5199, 0.5946], ["Nb", 0.5027, 0.8381, 0.6184], ["Nb", 0.5386, 0.8557, 0.7275], ["O", 0.5065, 0.1498, 0.635], ["Zr", 0.171, 0.6609, 0.6191], ["O", 0.6201, 0.8616, 0.6957], ["Nb", 0.3616, 0.1845, 0.6321], ["Nb", 0.0326, 0.8697, 0.619], ["O", 0.3397, 0.6696, 0.962], ["Nb", 0.9389, 0.0425, 0.882], ["O", 0.8594, 0.7107, 0.9679], ["O", 0.9302, 0.1047, 0.7352], ["O", 0.6691, 0.7729, 0.9177], ["O", 0.1038, 0.5282, 0.8763], ["O", 0.7038, 0.3587, 0.5943], ["O", 0.5323, 0.9895, 0.5957], ["O", 0.1641, 0.4643, 0.7593], ["O", 0.9064, 0.0227, 0.6816], ["O", 0.2043, 0.2413, 0.6414], ["O", 0.6463, 0.8099, 0.5925], ["Nb", 0.9404, 0.1758, 0.703], ["O", 0.8626, 0.0359, 0.9179], ["O", 0.5596, 0.5872, 0.8644], ["O", 0.1904, 0.9962, 0.6381], ["O", 0.4927, 0.9762, 0.9602], ["O", 0.1502, 0.819, 0.5947], ["O", 0.8803, 0.8675, 0.7865], ["O", 0.1013, 0.0589, 0.8838], ["O", 0.3398, 0.6926, 0.5938], ["Zr", 0.2844, 0.4618, 0.7278], ["O", 0.658, 0.3699, 0.9638], ["O", 0.3527, 0.2001, 0.5959], ["O", 0.8358, 0.5846, 0.8693], ["O", 0.7323, 0.2901, 0.7504], ["O", 0.0008, 0.6775, 0.6339], ["O", 0.1261, 0.3293, 0.965], ["O", 0.3341, 0.5381, 0.9154], ["O", 0.2677, 0.3993, 0.8639], ["O", 0.0667, 0.1822, 0.7864], ["O", 0.8579, 0.3994, 0.9066], ["Nb", 0.6613, 0.6585, 0.6127], ["O", 0.8227, 0.8569, 0.8729], ["Zr", 0.547, 0.2477, 0.8264], ["Zr", 0.3151, 0.8158, 0.9384], ["Nb", 0.1922, 0.4366, 0.8913], ["O", 0.3795, 0.6728, 0.7284], ["O", 0.8308, 0.6753, 0.5929], ["O", 0.5887, 0.4455, 0.8199], ["O", 0.3422, 0.9527, 0.9077], ["Nb", 0.4473, 0.4458, 0.8399], ["O", 0.202, 0.0387, 0.757], ["Nb", 0.8312, 0.4989, 0.6185], ["O", 0.6638, 0.3862, 0.6978], ["O", 0.8105, 0.3672, 0.6419], ["O", 0.0241, 0.9828, 0.593]]}, "structure_after_r2scan": {"lattice_angstrom": [[9.567, 5.524, 0.0], [-9.567, 5.524, 0.0], [0.0, 0.0, 50.327]], "sites_fractional": [["Ga", 0.0012, 0.4994, 0.5576], ["Ga", 0.1677, 0.8314, 0.558], ["Ga", 0.0048, 0.9991, 0.5573], ["Ga", 0.1648, 0.3308, 0.5571], ["Ga", 0.3368, 0.6672, 0.557], ["Ga", 0.3379, 0.1689, 0.5593], ["Ga", 0.5027, 0.4992, 0.5561], ["Ga", 0.669, 0.8324, 0.5564], ["Ga", 0.5067, 0.9991, 0.5588], ["Ga", 0.6717, 0.3349, 0.5576], ["Ga", 0.837, 0.6674, 0.5556], ["Ga", 0.8352, 0.1682, 0.5578], ["N", 0.1693, 0.666, 0.5448], ["N", 0.3379, 0.0004, 0.5468], ["N", 0.1714, 0.1666, 0.5451], ["N", 0.3342, 0.4985, 0.5452], ["N", 0.5028, 0.8335, 0.5443], ["N", 0.5033, 0.3324, 0.545], ["N", 0.6694, 0.6665, 0.5436], ["N", 0.8375, 0.0008, 0.5455], ["N", 0.6669, 0.1663, 0.5449], ["N", 0.8365, 0.5007, 0.5441], ["N", 0.0039, 0.8332, 0.5439], ["N", 0.0002, 0.3339, 0.5443], ["Ga", 0.1666, 0.6665, 0.5062], ["Ga", 0.3343, 0.0003, 0.507], ["Ga", 0.1677, 0.1667, 0.5063], ["Ga", 0.3331, 0.4999, 0.5061], ["Ga", 0.5002, 0.8338, 0.5058], ["Ga", 0.5004, 0.3327, 0.5062], ["Ga", 0.6672, 0.6668, 0.5054], ["Ga", 0.8342, 0.0005, 0.5063], ["Ga", 0.6663, 0.1664, 0.5063], ["Ga", 0.8338, 0.4999, 0.5057], ["Ga", 0.0008, 0.8334, 0.5057], ["Ga", 0.9997, 0.3336, 0.506], ["N", 0.0, 0.5, 0.4932], ["N", 0.1667, 0.8333, 0.4932], ["N", 0.0, 0.0, 0.4932], ["N", 0.1667, 0.3333, 0.4932], ["N", 0.3333, 0.6667, 0.4932], ["N", 0.3333, 0.1667, 0.4932], ["N", 0.5, 0.5, 0.4932], ["N", 0.6667, 0.8333, 0.4932], ["N", 0.5, 0.0, 0.4932], ["N", 0.6667, 0.3333, 0.4932], ["N", 0.8333, 0.6667, 0.4932], ["N", 0.8333, 0.1667, 0.4932], ["Ga", 0.0, 0.5, 0.4543], ["Ga", 0.1667, 0.8333, 0.4543], ["Ga", 0.0, 0.0, 0.4543], ["Ga", 0.1667, 0.3333, 0.4543], ["Ga", 0.3333, 0.6667, 0.4543], ["Ga", 0.3333, 0.1667, 0.4543], ["Ga", 0.5, 0.5, 0.4543], ["Ga", 0.6667, 0.8333, 0.4543], ["Ga", 0.5, 0.0, 0.4543], ["Ga", 0.6667, 0.3333, 0.4543], ["Ga", 0.8333, 0.6667, 0.4543], ["Ga", 0.8333, 0.1667, 0.4543], ["N", 0.1667, 0.6667, 0.4416], ["N", 0.3333, 1.0, 0.4416], ["N", 0.1667, 0.1667, 0.4416], ["N", 0.3333, 0.5, 0.4416], ["N", 0.5, 0.8333, 0.4416], ["N", 0.5, 0.3333, 0.4416], ["N", 0.6667, 0.6667, 0.4416], ["N", 0.8333, 1.0, 0.4416], ["N", 0.6667, 0.1667, 0.4416], ["N", 0.8333, 0.5, 0.4416], ["N", 0.0, 0.8333, 0.4416], ["N", 1.0, 0.3333, 0.4416], ["Ga", 0.1667, 0.6667, 0.4027], ["Ga", 0.3333, 1.0, 0.4027], ["Ga", 0.1667, 0.1667, 0.4027], ["Ga", 0.3333, 0.5, 0.4027], ["Ga", 0.5, 0.8333, 0.4027], ["Ga", 0.5, 0.3333, 0.4027], ["Ga", 0.6667, 0.6667, 0.4027], ["Ga", 0.8333, 1.0, 0.4027], ["Ga", 0.6667, 0.1667, 0.4027], ["Ga", 0.8333, 0.5, 0.4027], ["Ga", 0.0, 0.8333, 0.4027], ["Ga", 1.0, 0.3333, 0.4027], ["N", 0.0, 0.5, 0.39], ["N", 0.1667, 0.8333, 0.39], ["N", 0.0, 0.0, 0.39], ["N", 0.1667, 0.3333, 0.39], ["N", 0.3333, 0.6667, 0.39], ["N", 0.3333, 0.1667, 0.39], ["N", 0.5, 0.5, 0.39], ["N", 0.6667, 0.8333, 0.39], ["N", 0.5, 0.0, 0.39], ["N", 0.6667, 0.3333, 0.39], ["N", 0.8333, 0.6667, 0.39], ["N", 0.8333, 0.1667, 0.39], ["Ga", 0.0, 0.5, 0.3511], ["Ga", 0.1667, 0.8333, 0.3511], ["Ga", 0.0, 0.0, 0.3511], ["Ga", 0.1667, 0.3333, 0.3511], ["Ga", 0.3333, 0.6667, 0.3511], ["Ga", 0.3333, 0.1667, 0.3511], ["Ga", 0.5, 0.5, 0.3511], ["Ga", 0.6667, 0.8333, 0.3511], ["Ga", 0.5, 0.0, 0.3511], ["Ga", 0.6667, 0.3333, 0.3511], ["Ga", 0.8333, 0.6667, 0.3511], ["Ga", 0.8333, 0.1667, 0.3511], ["N", 0.1667, 0.6667, 0.3384], ["N", 0.3333, 1.0, 0.3384], ["N", 0.1667, 0.1667, 0.3384], ["N", 0.3333, 0.5, 0.3384], ["N", 0.5, 0.8333, 0.3384], ["N", 0.5, 0.3333, 0.3384], ["N", 0.6667, 0.6667, 0.3384], ["N", 0.8333, 1.0, 0.3384], ["N", 0.6667, 0.1667, 0.3384], ["N", 0.8333, 0.5, 0.3384], ["N", 0.0, 0.8333, 0.3384], ["N", 1.0, 0.3333, 0.3384], ["H", 0.3333, 1.0, 0.3181], ["H", 0.1667, 0.1667, 0.3181], ["H", 0.3333, 0.5, 0.3181], ["H", 0.5, 0.8333, 0.3181], ["H", 0.6667, 0.6667, 0.3181], ["H", 0.6667, 0.1667, 0.3181], ["H", 0.8333, 0.5, 0.3181], ["H", 0.0, 0.8333, 0.3181], ["H", 1.0, 0.3333, 0.3181], ["Ga", 0.995, 0.4991, 0.0015], ["Ga", 0.165, 0.8335, 0.0011], ["Ga", 0.0008, 0.0009, 0.0001], ["Ga", 0.1632, 0.3346, 0.0007], ["Ga", 0.3319, 0.6652, 0.9988], ["Ga", 0.3332, 0.1715, 0.999], ["Ga", 0.4959, 0.4999, 0.0016], ["Ga", 0.6589, 0.8279, 0.0], ["Ga", 0.4965, 0.9957, 0.9966], ["Ga", 0.6659, 0.3373, 0.0004], ["Ga", 0.8309, 0.6695, 0.003], ["Ga", 0.8286, 0.1626, 0.9993], ["N", 0.1654, 0.6655, 0.0128], ["N", 0.3338, 0.0032, 0.011], ["N", 0.1669, 0.1689, 0.0127], ["N", 0.3288, 0.4994, 0.013], ["N", 0.4957, 0.8332, 0.0128], ["N", 0.4987, 0.3343, 0.0133], ["N", 0.6625, 0.6658, 0.0137], ["N", 0.83, 0.9964, 0.012], ["N", 0.6628, 0.1656, 0.0107], ["N", 0.8297, 0.5008, 0.0141], ["N", 0.0019, 0.8378, 0.0138], ["N", 0.9929, 0.3306, 0.0127], ["Ga", 0.1673, 0.6665, 0.0515], ["Ga", 0.3345, 0.0011, 0.0507], ["Ga", 0.1673, 0.1671, 0.0514], ["Ga", 0.3325, 0.5004, 0.0517], ["Ga", 0.4991, 0.8335, 0.0512], ["Ga", 0.4997, 0.3333, 0.0517], ["Ga", 0.6658, 0.6669, 0.0521], ["Ga", 0.8328, 0.9992, 0.0512], ["Ga", 0.6656, 0.1659, 0.0506], ["Ga", 0.8326, 0.4997, 0.0523], ["Ga", 0.001, 0.8347, 0.0522], ["Ga", 0.9988, 0.3327, 0.0516], ["N", 0.0, 0.5, 0.0643], ["N", 0.1667, 0.8333, 0.0643], ["N", 0.0, 0.0, 0.0643], ["N", 0.1667, 0.3333, 0.0643], ["N", 0.3333, 0.6667, 0.0643], ["N", 0.3333, 0.1667, 0.0643], ["N", 0.5, 0.5, 0.0643], ["N", 0.6667, 0.8333, 0.0643], ["N", 0.5, 0.0, 0.0643], ["N", 0.6667, 0.3333, 0.0643], ["N", 0.8333, 0.6667, 0.0643], ["N", 0.8333, 0.1667, 0.0643], ["Ga", 0.0, 0.5, 0.1032], ["Ga", 0.1667, 0.8333, 0.1032], ["Ga", 0.0, 0.0, 0.1032], ["Ga", 0.1667, 0.3333, 0.1032], ["Ga", 0.3333, 0.6667, 0.1032], ["Ga", 0.3333, 0.1667, 0.1032], ["Ga", 0.5, 0.5, 0.1032], ["Ga", 0.6667, 0.8333, 0.1032], ["Ga", 0.5, 0.0, 0.1032], ["Ga", 0.6667, 0.3333, 0.1032], ["Ga", 0.8333, 0.6667, 0.1032], ["Ga", 0.8333, 0.1667, 0.1032], ["N", 0.1667, 0.6667, 0.1159], ["N", 0.3333, 1.0, 0.1159], ["N", 0.1667, 0.1667, 0.1159], ["N", 0.3333, 0.5, 0.1159], ["N", 0.5, 0.8333, 0.1159], ["N", 0.5, 0.3333, 0.1159], ["N", 0.6667, 0.6667, 0.1159], ["N", 0.8333, 1.0, 0.1159], ["N", 0.6667, 0.1667, 0.1159], ["N", 0.8333, 0.5, 0.1159], ["N", 0.0, 0.8333, 0.1159], ["N", 1.0, 0.3333, 0.1159], ["Ga", 0.1667, 0.6667, 0.1548], ["Ga", 0.3333, 1.0, 0.1548], ["Ga", 0.1667, 0.1667, 0.1548], ["Ga", 0.3333, 0.5, 0.1548], ["Ga", 0.5, 0.8333, 0.1548], ["Ga", 0.5, 0.3333, 0.1548], ["Ga", 0.6667, 0.6667, 0.1548], ["Ga", 0.8333, 1.0, 0.1548], ["Ga", 0.6667, 0.1667, 0.1548], ["Ga", 0.8333, 0.5, 0.1548], ["Ga", 0.0, 0.8333, 0.1548], ["Ga", 1.0, 0.3333, 0.1548], ["N", 0.0, 0.5, 0.1675], ["N", 0.1667, 0.8333, 0.1675], ["N", 0.0, 0.0, 0.1675], ["N", 0.1667, 0.3333, 0.1675], ["N", 0.3333, 0.6667, 0.1675], ["N", 0.3333, 0.1667, 0.1675], ["N", 0.5, 0.5, 0.1675], ["N", 0.6667, 0.8333, 0.1675], ["N", 0.5, 0.0, 0.1675], ["N", 0.6667, 0.3333, 0.1675], ["N", 0.8333, 0.6667, 0.1675], ["N", 0.8333, 0.1667, 0.1675], ["Ga", 0.0, 0.5, 0.2064], ["Ga", 0.1667, 0.8333, 0.2064], ["Ga", 0.0, 0.0, 0.2064], ["Ga", 0.1667, 0.3333, 0.2064], ["Ga", 0.3333, 0.6667, 0.2064], ["Ga", 0.3333, 0.1667, 0.2064], ["Ga", 0.5, 0.5, 0.2064], ["Ga", 0.6667, 0.8333, 0.2064], ["Ga", 0.5, 0.0, 0.2064], ["Ga", 0.6667, 0.3333, 0.2064], ["Ga", 0.8333, 0.6667, 0.2064], ["Ga", 0.8333, 0.1667, 0.2064], ["N", 0.1667, 0.6667, 0.2191], ["N", 0.3333, 1.0, 0.2191], ["N", 0.1667, 0.1667, 0.2191], ["N", 0.3333, 0.5, 0.2191], ["N", 0.5, 0.8333, 0.2191], ["N", 0.5, 0.3333, 0.2191], ["N", 0.6667, 0.6667, 0.2191], ["N", 0.8333, 1.0, 0.2191], ["N", 0.6667, 0.1667, 0.2191], ["N", 0.8333, 0.5, 0.2191], ["N", 0.0, 0.8333, 0.2191], ["N", 1.0, 0.3333, 0.2191], ["H", 0.3333, 1.0, 0.2394], ["H", 0.1667, 0.1667, 0.2394], ["H", 0.3333, 0.5, 0.2394], ["H", 0.5, 0.8333, 0.2394], ["H", 0.6667, 0.6667, 0.2394], ["H", 0.6667, 0.1667, 0.2394], ["H", 0.8333, 0.5, 0.2394], ["H", 0.0, 0.8333, 0.2394], ["H", 1.0, 0.3333, 0.2394], ["O", 0.471, 0.7946, 0.9215], ["Nb", 0.0005, 0.1657, 0.9454], ["O", 0.114, 0.6676, 0.9203], ["O", 0.5576, 0.5062, 0.9191], ["Zr", 0.6631, 0.9502, 0.9344], ["O", 0.3593, 0.2145, 0.9627], ["O", 0.4873, 0.5006, 0.9649], ["Nb", 0.4928, 0.0889, 0.8938], ["O", 0.5284, 0.5138, 0.5925], ["O", 0.8543, 0.8207, 0.6344], ["O", 0.8252, 0.1302, 0.9617], ["O", 0.1611, 0.4901, 0.6379], ["Nb", 0.5129, 0.3468, 0.9433], ["O", 0.9645, 0.509, 0.9656], ["O", 0.8028, 0.054, 0.8042], ["O", 0.3545, 0.7967, 0.6386], ["O", 0.3153, 0.3348, 0.7571], ["Nb", 0.1727, 0.3455, 0.7863], ["O", 0.8729, 0.6423, 0.9167], ["O", 0.1316, 0.3126, 0.5925], ["O", 0.1237, 0.3254, 0.7019], ["O", 0.3971, 0.2514, 0.8483], ["Nb", 0.5807, 0.4585, 0.6823], ["Zr", 0.7192, 0.6463, 0.8882], ["O", 0.4239, 0.1452, 0.7924], ["O", 0.466, 0.3341, 0.6554], ["O", 0.0335, 0.35, 0.8105], ["Nb", 0.6502, 0.2124, 0.7218], ["O", 0.8209, 0.1728, 0.5933], ["O", 0.445, 0.4438, 0.7056], ["O", 0.6647, 0.8676, 0.7542], ["Nb", 0.9767, 0.6609, 0.9484], ["O", 0.6972, 0.6544, 0.6808], ["O", 0.6374, 0.0671, 0.9061], ["O", 0.4752, 0.2085, 0.7326], ["Zr", 0.7249, 0.1596, 0.6255], ["O", 0.9257, 0.1532, 0.8579], ["O", 0.5327, 0.0047, 0.7267], ["O", 0.507, 0.2466, 0.9124], ["O", 0.7348, 0.2522, 0.8281], ["Nb", 0.8715, 0.204, 0.8253], ["O", 0.7895, 0.1903, 0.6994], ["O", 0.0758, 0.2524, 0.9102], ["O", 0.9224, 0.197, 0.6425], ["O", 0.4993, 0.0875, 0.8578], ["O", 0.7024, 0.5322, 0.6357], ["Nb", 0.3487, 0.1744, 0.7594], ["Nb", 0.4989, 0.6365, 0.9367], ["O", 0.6589, 0.9613, 0.6411], ["Nb", 0.1018, 0.3018, 0.6287], ["O", 0.6271, 0.8015, 0.964], ["Nb", 0.9517, 0.541, 0.8923], ["Zr", 0.8734, 0.9794, 0.7714], ["O", 0.5633, 0.6981, 0.6381], ["O", 0.1556, 0.8127, 0.964], ["O", 0.0239, 0.0342, 0.9633], ["O", 0.3324, 0.435, 0.81], ["Zr", 0.7396, 0.843, 0.6661], ["O", 0.0002, 0.5148, 0.5944], ["Nb", 0.5065, 0.8297, 0.6182], ["Nb", 0.5421, 0.8406, 0.7282], ["O", 0.5116, 0.1376, 0.6347], ["Zr", 0.175, 0.6555, 0.6195], ["O", 0.6258, 0.8527, 0.6962], ["Nb", 0.3657, 0.1714, 0.6322], ["Nb", 0.0338, 0.8621, 0.6187], ["O", 0.335, 0.6602, 0.9623], ["Nb", 0.9426, 0.0287, 0.883], ["O", 0.8575, 0.7015, 0.9674], ["O", 0.9315, 0.0896, 0.7336], ["O", 0.663, 0.7585, 0.9172], ["O", 0.0986, 0.5117, 0.8763], ["O", 0.7072, 0.3574, 0.5937], ["O", 0.537, 0.981, 0.5954], ["O", 0.1554, 0.4371, 0.7575], ["O", 0.9123, 0.0077, 0.6803], ["O", 0.214, 0.2377, 0.6405], ["O", 0.6494, 0.8026, 0.5926], ["Nb", 0.9426, 0.1608, 0.7013], ["O", 0.8609, 0.0202, 0.9187], ["O", 0.5619, 0.5715, 0.8627], ["O", 0.192, 0.9862, 0.6381], ["O", 0.4883, 0.9676, 0.9602], ["O", 0.1513, 0.8125, 0.5945], ["O", 0.8925, 0.8369, 0.78], ["O", 0.1058, 0.0476, 0.8851], ["O", 0.3419, 0.6854, 0.5937], ["Zr", 0.2845, 0.4464, 0.7265], ["O", 0.6572, 0.3639, 0.9637], ["O", 0.3578, 0.19, 0.596], ["O", 0.8227, 0.555, 0.8702], ["O", 0.7448, 0.2736, 0.7503], ["O", 0.0038, 0.6712, 0.6337], ["O", 0.123, 0.3208, 0.9648], ["O", 0.3276, 0.5277, 0.9156], ["O", 0.2732, 0.394, 0.8639], ["O", 0.0779, 0.1574, 0.7847], ["O", 0.8604, 0.3825, 0.9083], ["Nb", 0.6644, 0.6499, 0.6131], ["O", 0.8296, 0.8413, 0.8739], ["Zr", 0.5342, 0.221, 0.8245], ["Zr", 0.311, 0.8047, 0.9384], ["Nb", 0.1896, 0.4222, 0.8909], ["O", 0.3828, 0.6568, 0.7284], ["O", 0.8349, 0.6707, 0.5928], ["O", 0.5854, 0.4216, 0.8182], ["O", 0.3377, 0.9372, 0.9073], ["Nb", 0.4471, 0.4297, 0.838], ["O", 0.2001, 0.0258, 0.75], ["Nb", 0.8354, 0.4916, 0.6181], ["O", 0.6685, 0.3727, 0.6983], ["O", 0.8172, 0.3607, 0.6415], ["O", 0.0257, 0.9766, 0.593]]}, "definitions": "The barrier for holes is the channel's valence edge less the insulator's, and that for electrons is the insulator's conduction edge less the channel's. By our own rule, the glass's valence edge passes over one filled level for every 20 anions, which in oxides usually puts it 0.2 to 0.7 eV under the highest, and with nitrogen can put it further. Its conduction edge passes over up to as many empty levels that are spread over fewer than ten atoms.", "run_times": ["r²SCAN and HSE06 on the channel's crystal (4 atoms): 11 s on 16 vCPUs (Intel Xeon).", "melt, quench and vibrations of the glass with PET-MAD, 6 runs (97 atoms): 950 to 1,126 s each on 4 vCPUs (Intel Xeon).", "r²SCAN relaxation of the glass in the DFT code, 6 runs (97 atoms): 210 to 1,498 s each on 16 vCPUs (AMD EPYC, Intel Xeon).", "levels of the glass in the DFT code, once with HSE06 and twice with dielectric-dependent PBE0, 6 runs (97 atoms): 181 to 534 s each on 16 vCPUs (AMD EPYC, Intel Xeon).", "melt and quench of the insulator on the channel with PET-MAD, 10 runs (281 atoms): 799 to 6,387 s each on 16 vCPUs (AMD EPYC, Intel Xeon).", "r²SCAN relaxation of the stack in the DFT code, 10 runs (371 atoms): 450 to 1,411 s each on 16 vCPUs (AMD EPYC, Intel Xeon)."]}